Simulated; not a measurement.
{"step": "Al(MeCp)(CH3)2* → Al(MeCp)(CH3)* + CH3*", "abbreviations": {"MeCp": "methylcyclopentadienyl, C6H7"}, "face": "Al₃Sc(111)", "about": "Part of a network of reactions for the thermal atomic layer deposition of Al3Sc on itself. The slab was cut from the crystal at rev-vdW-DF2's lattice (a = 4.094 Å), and is 7.3 Å thick, with its lowest 50% of atoms held and Al and Sc outermost. In rev-vdW-DF2 it had the lowest surface energy of 9 endings of 5 low-index faces that aren't polar, each in its smallest cell, at chemical potentials midway between those of the film's equilibria with its two neighbouring solids. In rev-vdW-DF2's tests of this slab with Cl, CO and an adatom, a finer k-mesh than the energies' moved an energy of adsorption by up to 0.03 eV (2.3%), a wider cell (where the site was the same) by 0.04 eV (2.8%), and more held layers by 0.11 eV (7.6%), where the percentages are of those energies' mean size.", "method": "Plane-wave PAW DFT in our DFT code. rev-vdW-DF2 made the structures and vibrations, from starts that learned potentials proposed, and r²SCAN+rVV10, optB88-vdW and RPBE are single points on those structures. optB88-vdW is close kin to rev-vdW-DF2, so their agreement shows little, and RPBE has no dispersion, so it binds large fragments too weakly. A star marks what is adsorbed. Each fragment is alone in its cell on a clean face, where a film that grows is crowded and rough. Energies are electronic, with no zero-point energy unless they say so. The slab is Al48Sc16, with its lowest 32 atoms held, in a cell of 1.16 nm² by 25 Å, with a dipole correction. Its k-mesh is 2×2 shifted for structures and 3×3 shifted for energies, which are extrapolated from a Gaussian smearing of 0.2 eV. Each energy had a search for lower electronic states. rev-vdW-DF2's also tested for a magnet, and the other methods have spin only where it found one. Wavenumbers are with the slab held still, so by the reduced mass the stretch of a bond to one of its atoms is too low, by up to about half where that atom is much the lighter. Reactants and products are each at their lowest found, and apart, from runs that aren't among those timed here. Free molecules and solids were relaxed in rev-vdW-DF2 too, in cells and meshes of their own, and each method has one cutoff for them and the slab. Atoms count as bonded within 1.22 times the sum of their covalent radii plus 0.1 Å, and hollows of different stacking aren't told apart.", "search": "The learned potential PET-MAD began 18 scans and 40 guesses with the bonds half made, and refined the lowest, which it also tried at 24 other places. Another learned potential climbed from 32 copies of the lowest tops. DFT tried 4 of the lowest paths, and a lower one may exist. Moves between sites and conformers are taken to be faster than the step. One calculator jumped between all these structures, which is the likely cause of any warning on its trajectory's energy.", "known_errors": ["Against 15 barriers of small molecules on Ru, Rh, Ir and NiAl, derived from measurements (three are those of functionals that match molecular beams, one of them RPBE), the mean absolute error was 0.41 eV (46% of the mean size) in rev-vdW-DF2, 0.50 (55%) in r²SCAN+rVV10, 0.35 (39%) in optB88-vdW and 0.16 (18%) in RPBE. On average rev-vdW-DF2 put the 7 from the gas 0.56 eV (77%) too low, the 5 splittings on the surface 0.29 eV (31%) too low and the 3 recombinations 0.28 eV (22%) too high. In rev-vdW-DF2, 29 differences between them of over 0.2 eV (0.87 on average) were 58% off, and 86% had the right sign. So rev-vdW-DF2 missed our pass mark (0.2 eV and 25%, with differences under 50% off and 85% right in sign). RPBE met it. Trends between faces are barely tested. No measured case had a halogen, a precursor or a large ligand, or was on Mo or a silicide.", "In all 26 whole reactions that were checked against tabulated enthalpies (of metal halides, carbonyls and RuO₄), all four methods put the way from the gaseous precursor to the film too far uphill, by a mean 1.6 to 1.9 eV a molecule (47% to 57% of the mean size). Their spread doesn't show this error, and how it's shared among the steps is unknown.", "A random 162 steps were searched again on PET-MAD alone, about three times as hard and from another seed. In rev-vdW-DF2 its top was over 0.1 eV lower (about 14% of a typical barrier) in 24, and that much higher in 11. Only 10 of the lower ones were converged saddles that lead to the products, and those were at most 0.5 eV lower.", "As a test of the program alone, VASP made r²SCAN+rVV10 single points on the same structures for 1099 steps of smaller fragments without spin. Its barriers differed from our DFT code's by a mean 0.004 eV (0.6% of their mean size), and by at most 0.03."], "outcome": "The top is a saddle that was converged on DFT's forces, with a negative curvature along its mode. DFT relaxations from its two sides gave the structures before and after it. Those could stop at 0.05 eV/Å, so either may be a shelf and no true minimum.", "top_above_the_reactants_eV": {"rev-vdW-DF2": 0.48, "r²SCAN+rVV10": 0.46, "optB88-vdW": 0.49, "RPBE": 0.49, "range": "0.03 eV, 6% of their mean size (0.03 eV without RPBE)"}, "top_above_the_free_molecule_eV": {"rev-vdW-DF2": -1.05, "r²SCAN+rVV10": -1.07, "optB88-vdW": -1.11, "RPBE": 0.47, "range": "1.58 eV, 171% of their mean size (0.06 eV without RPBE)", "signs": "differ, but only by RPBE's"}, "reaction_energy_eV": {"rev-vdW-DF2": 0.0, "r²SCAN+rVV10": -0.03, "optB88-vdW": 0.03, "RPBE": -0.01, "range": "0.06 eV, of values near zero (0.06 eV without RPBE)", "signs": "too near zero to tell"}, "rates": {"about": "By transition-state theory, at kT/h over the highest in free energy of the top and the two sides, with no tunnelling, diffusion or count of equivalent paths. Where two fragments meet, a constant is per site, and is to be multiplied by both coverages. The adsorbate's atoms vibrate harmonically on a rigid slab, with imaginary modes and those under 50 cm⁻¹ raised to that, which understates the entropy of what is loosely bound.", "°C": [200, 300, 400], "forward": {"rev-vdW-DF2_zero_point_change_to_the_top_eV": -0.01, "rev-vdW-DF2_prefactor_over_the_top_at_300_°C_per_s": "2.0e+12", "log10_rate_constant_per_s": {"rev-vdW-DF2": [7.3, 8.2, 8.8], "r²SCAN+rVV10": [7.5, 8.3, 8.9], "optB88-vdW": [7.2, 8.1, 8.7], "RPBE": [7.2, 8.1, 8.7], "range": [0.3, 0.2, 0.2], "range_without_RPBE": [0.3, 0.2, 0.2]}}, "backward": {"rev-vdW-DF2_zero_point_change_to_the_top_eV": -0.01, "rev-vdW-DF2_prefactor_over_the_top_at_300_°C_per_s": "2.6e+12", "log10_rate_constant_per_s": {"rev-vdW-DF2": [7.4, 8.3, 8.9], "r²SCAN+rVV10": [7.3, 8.2, 8.8], "optB88-vdW": [7.6, 8.5, 9.1], "RPBE": [7.2, 8.1, 8.7], "range": [0.4, 0.4, 0.4], "range_without_RPBE": [0.3, 0.3, 0.3]}}, "from_the_gas": {"about": "Of an ideal gas that is trapped at every collision, and then either leaves or takes this step, on 15 sites a nm².", "collisions_per_site_and_s_at_10_Pa": [6900.0, 6300.0, 5800.0], "log10_chance_per_collision": {"rev-vdW-DF2": [0.0, 0.0, 0.0], "r²SCAN+rVV10": [0.0, 0.0, 0.0], "optB88-vdW": [0.0, 0.0, 0.0], "RPBE": [-11.7, -10.8, -10.1], "range": [11.7, 10.8, 10.1], "range_without_RPBE": [0.0, 0.0, 0.0]}}}, "in_rev-vdW-DF2": {"apart": {"Al(MeCp)(CH3)2*": "Al to 2 Al and 1 Sc; C to 1 Sc (×2); H to 1 Sc", "Al(MeCp)(CH3)*": "Al to 2 Al and 1 Sc; C to 1 Sc", "CH3*": "C to 1 Al and 1 Sc; H to 1 Sc"}, "along_the_path": {"before": {"eV_against_the_top_on_the_structures_mesh": -0.49, "parting_Al1–C6_Å": 2.0, "bonded": "Al to 2 Al and 1 Sc; C to 1 Sc (×2); H to 1 Sc"}, "top": {"eV_against_the_top_on_the_structures_mesh": 0.0, "parting_Al1–C6_Å": 2.46, "bonded": "Al to 2 Al and 1 Sc; C to 1 Al; C to 1 Sc"}, "after": {"eV_against_the_top_on_the_structures_mesh": -0.44, "parting_Al1–C6_Å": 4.27, "bonded": "Al to 2 Al and 1 Sc; C to 1 Al and 1 Sc; H to 1 Sc"}}, "at_the_top": {"bonds_to_the_slab_Å": {"Al1–Al(s)": [2.59, 2.76], "Al1–Sc(s)": [2.94], "C6–Al(s)": [2.17], "C19–Sc(s)": [2.67]}, "own_bonds_Å": {"Al1–C2": 1.99, "Al1–C6": 2.46, "C10–C14": 1.49, "Al1–C15": 2.08, "C14–C15": 1.47, "C15–C17": 1.47, "C17–C19": 1.38, "C14–C21": 1.38, "C19–C21": 1.44}, "bader_charge_e": -1.11, "bader_charges_e": {"Al1": 1.23, "C2": -0.74, "C6": -0.75, "C10": 0.03, "C14": -0.03, "C15": -0.53, "C17": -0.09, "C19": -0.18, "C21": -0.08}, "work_function_eV": {"clean": 4.43, "with_it": 3.81}, "d_band_centre_of_the_bonded_atoms_when_clean_eV": 1.95, "largest_move_of_a_slab_atom_Å": 0.22, "wavenumbers_cm-1": "159i 49 60 76 83 114 124 141 149 158 172 182 201 228 237 269 337 347 389 574 579 587 604 609 619 628 651 728 773 803 819 874 910 956 986 1007 1021 1070 1162 1203 1207 1214 1286 1348 1350 1355 1364 1396 1401 1419 1428 1436 1506 2805 2826 2853 2897 2945 2960 2973 2985 2994 2997 3009 3098 3113", "structure_Å": "Al1 0.00 0.00 2.05; C2 1.21 -1.36 2.86; H3 0.61 -2.10 3.41; H4 1.89 -1.97 2.21; H5 1.88 -0.86 3.58; C6 -2.15 -1.20 2.12; H7 -3.25 -1.06 2.08; H8 -1.92 -0.50 2.95; H9 -1.96 -2.21 2.51; C10 2.08 2.13 3.91; H11 2.63 1.49 3.20; H12 2.66 3.05 4.03; H13 2.07 1.60 4.88; C14 0.69 2.44 3.45; C15 -0.44 1.50 3.42; H16 -0.58 0.85 4.30; C17 -1.59 2.28 2.95; H18 -2.62 1.92 2.91; C19 -1.15 3.55 2.63; H20 -1.80 4.39 2.35; C21 0.25 3.65 2.93; H22 0.86 4.55 2.83; Sc(s) 1.51 -1.31 -0.11; Al(s) -1.38 -1.37 0.09; Al(s) 0.13 1.23 -0.22; Sc(s) -1.38 3.69 -0.03"}}, "notes": ["No barrier was sought between the gas and its adsorbed state."], "run_times": ["a search for a fragment's poses with the learned potential PET-MAD (86 atoms): 1,673 s on 16 vCPUs (AMD EPYC).", "a search for a step's saddles with the learned potential PET-MAD (86 atoms): 1,174 s on 16 vCPUs (AMD EPYC).", "rev-vdW-DF2 search for a saddle and its ends in our DFT code, with the learned potential PET-MAD choosing the steps, 2 runs (86 atoms): 437 to 796 s each on 16 vCPUs (AMD EPYC).", "rev-vdW-DF2 relaxation of a slab in our DFT code (64 atoms): 17 s on 16 vCPUs (AMD EPYC).", "rev-vdW-DF2 single point on a slab in our DFT code, with a search for lower electronic states, 3 runs (64 to 86 atoms): 14 to 243 s each on 16 vCPUs (AMD EPYC).", "r²SCAN+rVV10 single point on a slab in our DFT code, with a search for lower electronic states, 2 runs (64 to 86 atoms): 59 to 121 s each on 16 vCPUs (AMD EPYC).", "optB88-vdW single point on a slab in our DFT code, with a search for lower electronic states, 2 runs (64 to 86 atoms): 23 to 48 s each on 16 vCPUs (AMD EPYC).", "RPBE single point on a slab in our DFT code, with a search for lower electronic states, 2 runs (64 to 86 atoms): 12 to 27 s each on 16 vCPUs (AMD EPYC).", "searches for saddles and their ends with a learned potential, and not DFT (86 atoms): 24 s on one shared H100.", "rev-vdW-DF2 force constants of an adsorbate by finite differences in our DFT code, 4 runs (86 atoms): 342 to 462 s each on 16 vCPUs (AMD EPYC)."]}